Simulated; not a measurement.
{"formula": "Ba4MnTaO8", "space_group": "Cmmm", "property": "refractive index and optical absorption", "method": {"name": "r²SCAN+U by independent particles, moved to HSE06's gap, without excitons, local fields, phonons or spin–orbit coupling", "program": "dft", "known_error": "We have no test on magnets, and in our tests on 54 other crystals with direct gaps over 1.2 eV, it missed the refractive index measured below the gap by 3% on average."}, "notes": ["In a magnet one shift for all transitions is crude, and those within an ion's own shell, which colour many such crystals, are missing.", "The onsets share the error of HSE06's gap. In our tests on 44 magnetic insulators of 3d metals, HSE06 missed the measured gap, mostly an edge of absorption, by 0.7 eV on average, and was usually too wide.", "The remaining notes are on the crystal's structure and ground state.", "In our tests on oxides, the gap in r²SCAN with a U missed measured ones by 0.5 eV on average, and was about as often too wide as too narrow.", "r²SCAN+U can choose the wrong magnetic order, or give one to a crystal that really has none."], "caution": "Some of these results are doubtful; see the notes after them.", "values": {"refractive_index_at_long_wavelengths": 2.02, "electronic_permittivity": 4.09, "refractive_index_at_589_nm": 2.08, "refractive_index_at_589_nm_by_polarisation": {"along a": 2.05, "along b": 2.12, "along c": 2.05}, "birefringence_at_long_wavelengths": 0.07, "birefringence_at_589_nm": 0.071, "abbe_number": 23, "onset_of_direct_absorption_at_1_per_μm_eV": 3.16, "onset_above_band_gap_eV": 0.49, "onset_of_direct_absorption_at_10_per_μm_eV": 4.56, "direct_absorption_at_589_nm_per_μm": 0, "efficiency_of_an_ideal_solar_cell_0.5_μm_thick_by_direct_absorption_percent": 2.5}, "structure": {"cell": {"a": 5.821, "b": 13.144, "c": 5.808}, "sites": [["Ba", "4i", 0, 0.3541, 0], ["Ba", "4j", 0, 0.1431, 0.5], ["Mn", "2a", 0, 0, 0], ["Ta", "2c", 0.5, 0, 0.5], ["O", "4i", 0, 0.1477, 0], ["O", "4j", 0, 0.3464, 0.5], ["O", "8o", 0.2592, 0, 0.2582]], "relaxed_in": "r²SCAN+U (U = 1.7 eV on Mn)", "starting_structure": "a calculated one, made by putting other elements into a structure from the Materials Project or the Crystallography Open Database and relaxing it with the learned potential PET-OMat"}, "ground_state": {"method": "r²SCAN+U", "program": "dft", "energy_above_hull_meV_per_atom": 0, "magnetic_order": "antiferromagnetic"}, "notes_on_the_results": {"notes": ["Every transition is moved up by 1.44 eV, which makes the least direct gap 3.12 eV, as in HSE06. The band gap in HSE06 is 2.67 eV, and without phonons nothing is absorbed between the two.", "The transition across r²SCAN+U's least direct gap is forbidden or nearly so: its Kane energy 2|p|²/m is under 0.01 eV. The first transition at that point whose mean Kane energy is 1 eV or more lies 2.63 eV higher.", "Some polarisation reaches 1 per μm at 3.14 eV, but from 3.93 to 4.11 eV none does, and only at 4.15 eV do they all. By axis, it is first reached at 3.14 eV along a, 4.15 eV along b and 3.14 eV along c. In between, the strongest absorption falls back to 0.06 per μm, at 4.01 eV.", "Up to 10 eV, the mean ε₂, smoothed, has 6 peaks, of which the lowest in energy and the most prominent are 0.84 at 3.5 eV, 1.2 at 4.7 eV, 5.2 at 7.8 eV and 5.0 at 9.6 eV.", "Sunlight (AM1.5G) offers 4.3 mA/cm² above the band gap of 2.67 eV, of which a film 500 nm thick on a mirror, with no reflection at its front, absorbs 1.2 by direct transitions. With only the radiative loss of a perfect absorber with that gap, a film's efficiency would be 2.5%. With so indirect a gap a real film also absorbs with a phonon's help, as silicon does, and could be far more efficient.", "A weaker band lies below the main absorption, and the onset at 1 per μm may be either's."]}, "run_times": {"this_property": ["HSE06 single point with band energies (28 atoms, 18 k-points, bands at 4 k-points, spin-polarised): 86 s on 16 vCPUs (AMD EPYC).", "r²SCAN+U single point with independent-particle optics, 2 runs (28 atoms, 128 k-points, spin-polarised): 59 s (1 k-point for the optics, 102 empty bands) and 67 min (152 empty bands) on 16 vCPUs (AMD EPYC).", "Together these used 18 vCPU-hours."]}}